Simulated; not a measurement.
{"formula": "NH4NO3", "space_group": "P-42_1m", "property": "Bader charges", "method": {"name": "r²SCAN+rVV10, with Bader's analysis of the density", "program": "our DFT code", "known_error": "In our tests on over 100 crystals, our DFT code's and VASP's mean charges of an element differed by 0.01 e in the median, and by about 0.3 e at most, in perchlorates, where our DFT code's match a calculation with all the electrons."}, "notes": ["Sites are numbered by element in the order of the structure's list, and are given only where an element's atoms differ by 0.05 e or more.", "A Bader charge is not an oxidation state: in a salt it's usually smaller, and in an alloy it also counts how the atoms share the space.", "Our own script averages the atoms' charges, and gives any maximum of the density on a bond between two like atoms of a non-metal or metalloid to those atoms.", "The remaining notes are on the crystal's structure and ground state.", "In a crystal of molecules, the gap in r²SCAN+rVV10 was typically 35 to 45% narrower than by G₀W₀ in our tests."], "structure": {"cell": {"a": 5.568, "c": 4.716}, "sites": [["N", "2a", 0, 0, 0], ["N", "2c", 0, 0.5, 0.4553], ["H", "8f", 0.0256, 0.1482, 0.8737], ["O", "2c", 0, 0.5, 0.1923], ["O", "4e", 0.3615, 0.8615, 0.4121]], "relaxed_in": "r²SCAN+rVV10", "starting_structure": "a calculated one from the Materials Project"}, "values": {"mean_charges_e": {"N": -0.13, "H": 0.51, "O": -0.59}, "charges_of_unlike_sites_e": {"N1": -1.16, "N2": 0.91}, "mean_basin_volumes_Å3": {"N": 9.8, "H": 2.5, "O": 14.5}}, "ground_state": {"method": "r²SCAN+rVV10", "program": "our DFT code", "energy_above_hull_meV_per_atom": 209, "magnetic_order": "none"}, "notes_on_the_results": {"notes": ["The remaining notes are on the crystal's structure and ground state.", "Another structure of this formula, one from the Materials Project in space group P1, made of separate H₂O and N₂O groups, lies 97 meV per atom below the crystal."]}, "run_times": {"this_property": ["Our DFT code, r²SCAN+rVV10 single point with Bader charges (18 atoms, 250 k-points): 22 s on 4 vCPUs (Intel Xeon)."]}}